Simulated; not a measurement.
{"formula": "Fr2MnS2", "space_group": "Ibam", "property": "magnetocrystalline anisotropy and orbital moments", "method": {"name": "r²SCAN with spin–orbit coupling, in the projected form, by second variation", "program": "dft", "known_error": "On insulators with first-row d³ or high-spin d⁵ ions in our tests, it missed the measured anisotropy by up to 0.35 meV per magnetic atom. On eight of those in the DFT code, second variation missed by up to 0.13 meV, which was half of that crystal's measured value, and gave the wrong sign for one with a tiny anisotropy. r²SCAN has no unique form for spins that can tilt. On 60 random magnets with small cells, in the DFT code but with older PAW data and coarser k-meshes, the spin–orbit part in its multicollinear form, which we trust less, differed from the projected form's by a median of 21%, and had the other sign for 6. In the projected form, second variation came within 10% of self-consistent runs for 56 of the 58 of those that had both."}, "notes": ["With so heavy an element, second variation can be a third off a self-consistent result.", "The anisotropy is for 0 K, and includes the dipolar energy. We haven't tested the orbital moments against measurements.", "The remaining notes are on the crystal's structure and ground state.", "Nearly all the compounds of Fr from which the hull is built are copies of like elements' compounds, so a missing competing phase is likelier than usual.", "Without a U, the gap in r²SCAN+rVV10 of a compound with moments on an open d shell can be several times too narrow.", "r²SCAN+rVV10 can choose the wrong magnetic order, or give one to a crystal that really has none."], "caution": "Some of these results are doubtful; see the notes after them.", "values": {"anisotropy_constant_MJ_per_m3": 0.038, "anisotropy_energy_meV_per_magnetic_atom": 0.04, "easy_axis": "b", "hard_axis": "c", "direction_is_clear_of_the_known_error": false, "orbital_moments_μB": {"spins along b": {"Mn": 0.005}, "spins along a": {"Mn": 0.005}}}, "structure": {"cell": {"a": 7.415, "b": 14.113, "c": 6.385}, "sites": [["Fr", "8j", 0.1626, 0.3477, 0], ["Mn", "4a", 0, 0, 0.25], ["S", "8j", 0.1732, 0.0922, 0]], "relaxed_in": "r²SCAN+rVV10", "starting_structure": "a guess, made by putting other elements into another crystal's structure, with its cell estimated from like compounds, by learned potentials and a fit to DFT's volumes"}, "ground_state": {"method": "r²SCAN+rVV10", "program": "dft", "energy_above_hull_meV_per_atom": 0, "magnetic_order": "antiferromagnetic"}, "notes_on_the_results": {"notes": ["In the calculated order, spins are opposed in all of the Mn–Mn pairs at 3.19 Å. The real crystal's pattern can be another.", "Spin–orbit coupling is added to the collinear state by second variation. In r²SCAN the spin moments within atomic spheres are Mn ±4.10 μB. Without spin–orbit coupling, and on a rough k-mesh, the gap is about 2.3 eV.", "The easiest direction comes out as b. Spins along a cost 0.040 meV per magnetic atom more, and along c, the hardest, 0.111. The barrier between the first two is K = 0.0384 MJ/m³, to within about 0.0004 from the k-points and their smearing. K is less than semilocal functionals usually miss by in an insulator, so which direction is easier isn't settled.", "In meV per magnetic atom, the energy along a less that along b is made of +0.040 from spin–orbit coupling in second variation and +0.000 from the dipolar fields between the atoms (without a sample's shape). Half the change in each element's spin–orbit energy is Fr +0.029, Mn +0.016, S −0.002. That splits what two elements cause together equally between them, and would add up to the first part if second order were exact.", "Orbital moments are means over a site's atoms, projected on orthogonalised (Löwdin) atomic orbitals, in second variation, and positive where parallel to the atom's spin.", "The dipolar part is summed over the spin density of the run without spin–orbit coupling. It leaves out each atom's field on itself, taking an atom to be all the points that lie nearest to it. With touching spheres as the atoms, it would be −0.001 meV per magnetic atom, in place of +0.000.", "In its projected form, r²SCAN sees the spin density only along the direction that is being tested, so a tilt of the spins away from that direction has no exchange field.", "The finest k-mesh has 144 points, with a smearing of 0.05 eV. The directions are compared by their free energies at that smearing. The PAW data and the cutoff, of 528 eV, are the defaults of the DFT code."]}, "run_times": {"this_property": ["r²SCAN single point (20 atoms, 18 k-points, spin-polarised): 37 s on 8 vCPUs (Intel Xeon).", "NumPy and SciPy, dipolar sum over the spin density: 11 s on 8 vCPUs (Intel Xeon).", "r²SCAN single point with force-theorem magnetic anisotropy, continued from the converged state, 2 runs (20 atoms, 18 k-points, spin-polarised): 73 s and 2.8 min (144-point k-mesh for the non-self-consistent bands) on 8 vCPUs (Intel Xeon).", "Together these used 39 vCPU-minutes."]}}